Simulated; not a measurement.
{"formula": "Hf2Pt4Zn3", "space_group": "C2/m", "property": "electric field gradients and quadrupole couplings", "method": {"name": "r²SCAN", "program": "dft", "known_error": "These runs use's own PAW data, which differ from the ground state's."}, "notes": ["The gradients are for atoms at rest. Vzz is the tensor's principal value of largest size. A coupling is the size of eQVzz/h, for the isotope's tabulated quadrupole moment Q (Stone, IAEA, INDC(NDS)-0833, 2021). A site's number counts its element's sites in the structure's order.", "Spin–orbit coupling is left out, which can move the gradients at and beside Hf and Pt. In our tests it moved some heavy elements' by next to nothing, and Bi's in Bi₂Se₃ by over half."], "caution": "Some of these results are doubtful; see the notes after them.", "values": {"sites": {"Hf": {"Vzz_1e21_V_per_m2": 17.0, "asymmetry": 0.19, "isotope": "177Hf", "quadrupole_coupling_size_MHz": 1385, "highest_NQR_line_MHz": 296}, "Pt1": {"Vzz_1e21_V_per_m2": -6.21, "asymmetry": 0.69, "Vzz_axis": "along its bonds to Hf and Zn"}, "Pt2": {"Vzz_1e21_V_per_m2": 4.14, "asymmetry": 0.96, "Vzz_axis": "along b"}, "Zn1": {"Vzz_1e21_V_per_m2": 1.16, "asymmetry": 0.0, "isotope": "67Zn", "quadrupole_coupling_size_MHz": 3.43, "highest_NQR_line_MHz": 1.03}, "Zn2": {"Vzz_1e21_V_per_m2": -2.8, "asymmetry": 0.24, "isotope": "67Zn", "quadrupole_coupling_size_MHz": 8.26, "highest_NQR_line_MHz": 2.45}}}, "structure": {"cell": {"a": 8.701, "b": 4.042, "c": 8.46, "beta": 107.51}, "sites": [["Hf", "4i", 0.3171, 0, 0.7759], ["Pt", "4i", 0.0276, 0, 0.3355], ["Pt", "4i", 0.3435, 0, 0.1101], ["Zn", "2a", 0, 0, 0], ["Zn", "4i", 0.3509, 0, 0.4444]], "relaxed_in": "r²SCAN", "starting_structure": "a calculated one from the Alexandria database"}, "ground_state": {"method": "r²SCAN", "program": "dft", "energy_above_hull_meV_per_atom": 52, "magnetic_order": "none"}, "notes_on_the_results": {"notes": ["By Löwdin's projections in the DFT code, Pt1's d orbitals hold 9.09 electrons, and dxy + dx²−y² − (dxz + dyz)/2 − dz² is +0.02, with z along the axis of Vzz; Pt2's d orbitals hold 9.01 electrons, and dxy + dx²−y² − (dxz + dyz)/2 − dz² is +0.02, with z along the axis of Vzz. These counts move charge from anions to cations, so they compare only between sites with like neighbours, and to about 0.03 electron. A positive imbalance makes Vzz more positive, but uneven p orbitals, which aren't counted, often outweigh it.", "The gradient at Pt1 and Pt2 is what is left of large parts that cancel.", "At Hf, Zn1 and Zn2, a coarser mesh of k-points may change the gradient by up to a quarter, or by 0.04 × 10²¹ V/m² where it is small.", "We haven't compared a gradient at Pt1 and Pt2 with measurement, so the known error doesn't cover it.", "Where the asymmetry is near 1, Vzz's sign and axis say little."]}, "run_times": {"this_property": ["r²SCAN single point with electric field gradients (9 atoms, 2,800 k-points): 2.5 min on 16 vCPUs (Intel Xeon).", "r²SCAN single point with electric field gradients on a coarser k-mesh as a check (9 atoms, 1,512 k-points): 26 s on 16 vCPUs (Intel Xeon).", "r²SCAN single point (9 atoms, 576 k-points): 19 s on 16 vCPUs (AMD EPYC).", "Together these used 52 vCPU-minutes."]}}